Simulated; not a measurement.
{"material": "amorphous SiO₂/largely crystalline HfO₂ with an oxide layer of Bi", "family": "dipole layers between amorphous silica and largely crystalline hafnia", "design": {"dopant": "Bi", "codopant": null, "share": 50}, "added_cations_1e14_per_cm2": {"Bi": 7.26}, "method": "Learned potentials made this structure. NEP89 quenched the two films, and PET-MAD relaxed them, and then, with every mass set to 25 u, melted the middle of the stack at 5000 K, held it at 3200 K for 4.5 ps, cooled it to 1400 K in 9 ps and then to 100 K, and relaxed it. r²SCAN at 500 eV (PAW, Γ point, dipole correction) then relaxed it for up to 12 steps, towards 0.12 eV/Å. Atoms tagged 0 stayed where the potentials put them, and those tagged 2 moved as one body. The undoped stacks' and crystalline oxides' values were calculated beforehand in the DFT code, with the same PAW files. A threshold shift is the vacuum step of a blank, which is the same stack with a layer of HfO₂, less this stack's.", "check_against_measurements": "This method missed its check: for six elements, differences between mean shifts were 0.32 V off, where 0.25 was allowed and predicting no change gives 0.44. That supports a large change's direction, and not its size. The other quantities are unchecked. No measured shift was compared for Bi.", "limits": "There is no silicon channel, gate metal or fixed charge, and the layer was put at the interface by hand. The potentials have no explicit long-range electrostatics. PET-MAD's energies favour large dipoles more than r²SCAN's do, so it probably exaggerates differences between layers. The slab's free faces can set its gap. The melt's height is fixed by an assumed volume for each oxide, which the added thickness mostly repeats.", "note": "This is one small glass. Its step scatters from glass to glass by 0.6 to 1.2 V, depending on the layer, so only the mean of many is a prediction. A state's shares are as the DFT code divides it among the atoms, and another division would give other shares.", "zero_of_the_shifts": "The blank only adds HfO₂ to HfO₂, which should shift nothing, yet its vacuum step lies 0.26 ± 0.05 V from that of the stack with no layer, for an unknown cause. So the zero of these shifts is unsure by about that much, and those from the blank were mostly more negative than the measured ones.", "threshold_shift_of_all_cells_V": {"mean": -0.673, "standard_error": 0.064, "cells": 128, "mean_from_the_stack_with_no_layer": -0.408}, "r2SCAN": {"vacuum_step_hafnia_less_silica_eV": -0.981, "slab_gap_eV": 3.34, "highest_filled_state_shares": {"Si": 0.02, "O": 0.78, "Hf": 0.03, "Bi": 0.17}, "lowest_empty_state_shares": {"Si": 0.01, "O": 0.42, "Hf": 0.02, "Bi": 0.55}, "threshold_shift_V": -0.624, "largest_force_left_eV_per_angstrom": 0.649, "dopants": {"Bi": {"effective_coordination_number": 3.55, "oxygen_bond_angstrom": 2.166, "share_of_its_oxygens_on_Si": 0.39, "share_of_its_oxygens_on_Hf": 0.52}}, "Si_O_Si_bridges": 42, "oxygens_on_one_Si": 12, "O_O_bonds": 0}, "structure_from_the_learned_potentials": {"cell_angstrom": [10.5, 10.5, 30.0], "elements": "Si Si O O Si O O Si O Si Si Si O O O O Si Si O O O O Si O O O O O Si O Si O O O O O Si O Si O Si O O O O O O O O O Si O Si Si Si Si O Si O O O O O Si Si O O O O O O Si O Hf O Hf O O O O O O O O O Hf O Hf Hf O O O O O O Hf Hf O Hf Hf O O O O O O Hf Hf O Hf Hf Hf O O Hf O Hf O O Hf O Hf O O Hf Hf O Hf O O O O O O Hf O O O O Hf O Hf O O Bi O O O Bi O Bi Bi Bi O Bi O O O O Bi O O Bi O", "tags": "01100001000110100010110101011010010101101011100000010111000111101101010122212111112121121221121211112112222111212221222222221211222111221122111111111111111111111111", "positions_angstrom": [[4.136, 7.156, 6.454], [6.881, 9.702, 12.551], [3.737, 2.34, 14.819], [8.192, 3.64, 8.772], [0.783, 10.255, 6.106], [3.46, 0.611, 9.138], [5.888, 6.121, 8.672], [2.784, 6.424, 10.822], [10.328, 5.417, 8.051], [1.398, 2.364, 6.599], [1.23, 7.497, 6.025], [9.4, 5.988, 17.555], [8.121, 9.45, 11.432], [1.045, 3.868, 6.175], [3.473, 4.948, 10.96], [9.166, 0.664, 8.971], [3.33, 0.616, 7.53], [4.938, 7.411, 9.069], [0.259, 6.904, 17.316], [4.761, 0.127, 6.991], [8.281, 8.356, 15.359], [7.905, 5.61, 13.62], [5.347, 4.935, 7.65], [3.12, 0.831, 11.864], [4.253, 4.158, 8.56], [6.197, 8.362, 13.08], [7.31, 9.97, 7.207], [1.479, 6.411, 9.852], [9.029, 8.148, 11.022], [4.71, 5.647, 6.335], [8.401, 3.171, 10.29], [0.608, 2.029, 7.98], [0.932, 1.259, 5.47], [1.04, 0.622, 10.213], [3.703, 7.352, 8.013], [5.005, 2.743, 10.687], [5.804, 9.42, 7.275], [2.499, 2.759, 10.084], [8.52, 5.598, 12.158], [8.168, 1.87, 6.825], [10.482, 1.508, 9.375], [9.794, 10.191, 6.702], [7.495, 10.459, 13.909], [7.461, 1.984, 10.85], [2.133, 6.819, 12.262], [0.265, 6.257, 5.582], [1.03, 7.616, 7.654], [5.348, 8.243, 6.207], [2.071, 10.156, 7.124], [5.714, 8.797, 8.779], [7.937, 3.423, 7.199], [9.95, 2.665, 10.397], [8.584, 0.428, 7.449], [2.583, 1.149, 10.403], [3.837, 3.659, 10.037], [0.547, 6.856, 12.665], [6.418, 3.913, 7.022], [10.377, 4.962, 6.488], [2.784, 7.264, 5.597], [4.087, 7.353, 10.463], [4.456, 5.892, 18.962], [8.054, 4.362, 11.275], [9.659, 0.13, 15.139], [0.256, 6.779, 8.819], [6.052, 1.955, 11.677], [8.05, 6.914, 11.347], [2.973, 2.084, 6.901], [9.64, 7.75, 9.529], [0.846, 8.879, 5.255], [2.936, 4.274, 17.343], [8.918, 4.305, 6.244], [8.16, 9.964, 15.358], [3.631, 0.374, 24.681], [10.251, 7.372, 23.218], [6.117, 2.122, 22.918], [8.964, 5.63, 20.449], [6.115, 5.621, 22.925], [4.814, 3.946, 21.107], [4.617, 0.379, 21.131], [7.07, 5.618, 20.296], [4.834, 9.245, 18.91], [2.258, 9.737, 19.654], [0.866, 9.12, 22.925], [0.474, 3.026, 16.741], [0.863, 5.622, 22.931], [1.259, 7.814, 19.182], [1.122, 1.854, 13.8], [2.338, 2.123, 24.31], [6.411, 0.068, 18.474], [8.879, 3.871, 24.686], [8.84, 2.127, 22.722], [8.117, 0.751, 19.583], [0.242, 2.171, 19.188], [3.593, 2.129, 22.726], [4.83, 0.38, 16.966], [10.25, 3.872, 23.215], [4.048, 2.242, 20.457], [1.791, 0.222, 16.514], [1.347, 3.854, 18.588], [9.354, 1.977, 20.546], [6.116, 9.121, 22.922], [9.875, 4.84, 18.666], [9.782, 3.895, 21.106], [3.591, 9.12, 22.729], [3.629, 3.871, 24.684], [8.837, 5.621, 22.729], [2.337, 5.62, 24.314], [3.827, 9.01, 20.701], [8.338, 6.765, 18.49], [9.009, 9.272, 20.364], [2.337, 9.12, 24.313], [3.159, 10.191, 17.88], [8.88, 0.374, 24.676], [8.878, 7.372, 24.688], [7.586, 9.12, 24.31], [9.913, 7.41, 20.898], [10.254, 0.372, 23.209], [6.438, 3.87, 24.735], [3.588, 5.621, 22.728], [7.588, 2.123, 24.306], [3.628, 7.371, 24.683], [5.004, 0.372, 23.211], [6.44, 0.374, 24.736], [1.188, 3.87, 24.742], [3.346, 5.545, 20.581], [7.586, 5.62, 24.313], [5.015, 7.362, 21.025], [4.041, 6.004, 16.89], [1.191, 0.373, 24.736], [1.188, 7.374, 24.745], [6.438, 7.372, 24.738], [5.097, 4.794, 15.603], [7.188, 8.882, 19.604], [3.067, 1.748, 18.572], [5.0, 3.871, 23.21], [8.84, 9.118, 22.727], [1.676, 5.762, 19.293], [2.446, 7.465, 20.818], [0.866, 2.124, 22.922], [5.001, 7.37, 23.212], [2.594, 8.136, 17.674], [6.232, 7.052, 19.163], [10.234, 9.148, 18.872], [9.016, 2.88, 14.245], [10.401, 4.219, 15.021], [8.929, 5.293, 16.193], [0.361, 6.796, 14.24], [5.639, 1.861, 19.103], [4.461, 4.015, 13.764], [10.176, 5.568, 12.135], [4.532, 2.583, 17.113], [10.414, 0.995, 17.223], [9.693, 1.254, 13.226], [5.772, 7.054, 17.167], [2.769, 0.659, 13.983], [2.919, 6.727, 15.444], [10.346, 8.188, 12.004], [6.009, 2.75, 13.079], [7.535, 0.023, 16.748], [6.763, 7.023, 14.764], [5.891, 0.341, 11.917], [2.473, 3.628, 20.299], [1.302, 7.996, 15.723], [10.15, 0.299, 21.163]]}, "structure_after_r2SCAN": {"cell_angstrom": [10.5, 10.5, 30.0], "elements": "Si Si O O Si O O Si O Si Si Si O O O O Si Si O O O O Si O O O O O Si O Si O O O O O Si O Si O Si O O O O O O O O O Si O Si Si Si Si O Si O O O O O Si Si O O O O O O Si O Hf O Hf O O O O O O O O O Hf O Hf Hf O O O O O O Hf Hf O Hf Hf O O O O O O Hf Hf O Hf Hf Hf O O Hf O Hf O O Hf O Hf O O Hf Hf O Hf O O O O O O Hf O O O O Hf O Hf O O Bi O O O Bi O Bi Bi Bi O Bi O O O O Bi O O Bi O", "tags": "01100001000110100010110101011010010101101011100000010111000111101101010122212111112121121221121211112112222111212221222222221211222111221122111111111111111111111111", "positions_angstrom": [[4.136, 7.156, 6.454], [7.073, 9.802, 12.595], [4.354, 2.06, 14.831], [8.192, 3.64, 8.772], [0.783, 10.255, 6.106], [3.46, 0.611, 9.138], [5.888, 6.121, 8.672], [2.8, 6.414, 10.81], [10.328, 5.417, 8.051], [1.398, 2.364, 6.599], [1.23, 7.497, 6.025], [10.36, 5.667, 17.356], [8.203, 9.479, 11.387], [1.045, 3.868, 6.175], [3.494, 4.948, 10.963], [9.166, 0.664, 8.971], [3.33, 0.616, 7.53], [4.938, 7.411, 9.069], [1.108, 6.714, 17.112], [4.761, 0.127, 6.991], [8.433, 8.08, 15.172], [7.98, 5.509, 13.704], [5.347, 4.935, 7.65], [3.164, 0.711, 11.829], [4.253, 4.158, 8.56], [6.234, 8.561, 13.1], [7.31, 9.97, 7.207], [1.494, 6.404, 9.842], [9.074, 8.136, 11.07], [4.71, 5.647, 6.335], [8.484, 3.201, 10.281], [0.608, 2.029, 7.98], [0.932, 1.259, 5.47], [1.058, 0.608, 10.204], [3.703, 7.352, 8.013], [5.047, 2.75, 10.72], [5.804, 9.42, 7.275], [2.542, 2.739, 10.142], [8.595, 5.57, 12.249], [8.168, 1.87, 6.825], [10.496, 1.493, 9.371], [9.794, 10.191, 6.702], [7.962, 10.39, 13.883], [7.53, 2.007, 10.77], [2.186, 6.839, 12.254], [0.265, 6.257, 5.582], [1.03, 7.616, 7.654], [5.348, 8.243, 6.207], [2.071, 10.156, 7.124], [5.714, 8.797, 8.779], [7.937, 3.423, 7.199], [10.023, 2.686, 10.368], [8.584, 0.428, 7.449], [2.61, 1.122, 10.414], [3.873, 3.653, 10.06], [0.61, 6.852, 12.71], [6.418, 3.913, 7.022], [10.377, 4.962, 6.488], [2.784, 7.264, 5.597], [4.097, 7.357, 10.46], [5.615, 5.312, 18.831], [8.167, 4.399, 11.258], [10.276, -0.512, 14.852], [0.256, 6.779, 8.819], [6.195, 2.07, 11.678], [8.108, 6.927, 11.498], [2.973, 2.084, 6.901], [9.647, 7.714, 9.57], [0.846, 8.879, 5.255], [3.975, 3.686, 17.215], [8.918, 4.305, 6.244], [8.701, 9.644, 15.2], [4.699, -0.005, 24.469], [11.319, 6.993, 23.006], [7.185, 1.744, 22.705], [9.977, 5.262, 20.309], [7.182, 5.243, 22.713], [5.829, 3.551, 20.911], [5.618, -0.013, 20.913], [8.101, 5.279, 20.14], [5.766, 8.905, 18.726], [3.2, 9.289, 19.433], [1.933, 8.742, 22.713], [1.464, 2.815, 16.52], [1.931, 5.244, 22.719], [2.215, 7.478, 18.948], [1.672, 1.369, 14.085], [3.406, 1.744, 24.097], [7.348, -0.275, 18.378], [9.947, 3.492, 24.474], [9.908, 1.749, 22.51], [9.066, 0.371, 19.497], [1.159, 1.778, 18.856], [4.661, 1.75, 22.513], [5.768, 0.002, 16.746], [11.318, 3.493, 23.002], [5.052, 1.856, 20.241], [2.668, -0.165, 16.344], [2.338, 3.47, 18.375], [10.378, 1.588, 20.338], [7.183, 8.742, 22.71], [10.992, 4.654, 18.534], [10.838, 3.512, 20.879], [4.659, 8.741, 22.517], [4.697, 3.493, 24.472], [9.905, 5.242, 22.517], [3.405, 5.242, 24.102], [4.786, 8.612, 20.492], [9.197, 6.378, 18.198], [9.992, 8.929, 20.16], [3.404, 8.742, 24.101], [4.113, 9.86, 17.67], [9.947, -0.004, 24.464], [9.946, 6.993, 24.476], [8.654, 8.742, 24.098], [10.967, 7.043, 20.64], [11.322, -0.006, 22.997], [7.506, 3.492, 24.523], [4.656, 5.242, 22.516], [8.656, 1.744, 24.094], [4.696, 6.992, 24.47], [6.071, -0.006, 22.999], [7.508, -0.005, 24.523], [2.256, 3.492, 24.529], [4.418, 5.14, 20.381], [8.654, 5.242, 24.1], [6.003, 6.984, 20.796], [4.606, 5.692, 17.021], [2.258, -0.006, 24.524], [2.256, 6.995, 24.533], [7.506, 6.994, 24.526], [5.691, 4.626, 15.532], [8.158, 8.503, 19.427], [4.074, 1.326, 18.413], [6.068, 3.493, 22.998], [9.908, 8.739, 22.515], [2.997, 5.465, 18.667], [3.418, 7.011, 20.56], [1.934, 1.745, 22.71], [6.068, 6.991, 23.0], [3.594, 7.746, 17.387], [7.231, 6.66, 18.931], [11.184, 8.832, 18.665], [9.712, 2.432, 14.385], [11.194, 3.83, 14.784], [9.902, 4.82, 16.09], [0.582, 6.768, 14.292], [6.622, 1.522, 18.934], [4.665, 3.95, 13.91], [10.25, 5.562, 12.2], [5.592, 2.247, 16.834], [11.295, 0.769, 16.814], [10.322, 0.866, 13.184], [6.424, 6.751, 17.009], [3.47, 0.358, 13.938], [3.351, 5.895, 15.355], [10.395, 8.179, 12.053], [6.271, 2.966, 12.994], [8.435, -0.21, 16.668], [6.748, 6.972, 14.664], [6.056, 0.494, 12.1], [3.439, 3.315, 20.109], [2.167, 7.585, 15.444], [11.203, -0.066, 20.945]]}, "run_times": ["melt and quench of 2 cells with the learned potential PET-MAD, 64 runs (164 atoms): 2,056 to 6,137 s each on 4 vCPUs (AMD EPYC, Intel Xeon).", "r²SCAN relaxation, 128 runs (164 atoms): 102 to 1,683 s each on 16 vCPUs (AMD EPYC, Intel Xeon).", "HSE06 single point, 4 runs (164 atoms): 392 to 1,036 s each on 16 vCPUs (AMD EPYC, Intel Xeon)."]}